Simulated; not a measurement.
{"formula": "LaGaTeO6", "space_group": "P-31c", "property": "Seebeck coefficient against doping and temperature", "of": {"carriers": "holes"}, "method": {"name": "Boltzmann equation at a constant relaxation time, on r²SCAN's bands with spin–orbit coupling", "program": "The DFT code and BoltzTraP2 26.3.1", "known_error": "In our only tests with gaps over 1 eV in r²SCAN, on three oxides and TiCoSb, whose gaps reach 2.2 eV, it fell short of all 14 measured coefficients, typically by a third. Our checks add no k-points between the lines that a note describes, so a value can occasionally be off by several times what they show, above all where many bands cross near an edge, as in a supercell."}, "notes": ["Each mass is that of one parabolic band with as many holes and the same conductivity or Seebeck coefficient.", "The values without an axis are for grains of all orientations side by side.", "While one sign of carrier conducts, the coefficient depends on how the relaxation time changes with energy, and not on its length. The second set of values has scattering in proportion to the density of states, which in doped crystals missed measurements by more, nearly always falling short, and sometimes had the wrong sign.", "Doping only moves the Fermi level in the static crystal's bands, which is crude at 10²¹ per cm³. Phonon drag and polarons are left out, and whether the crystal can be so doped or so heated isn't calculated.", "The remaining notes are on the crystal's structure and ground state.", "The gap in r²SCAN is typically 20 to 30% too narrow, by our tests."], "caution": "Some of these results are doubtful; see the notes after them.", "structure": {"cell": {"a": 5.154, "c": 10.475}, "sites": [["La", "2b", 0, 0, 0], ["Ga", "2c", "1/3", "2/3", 0.25], ["Te", "2d", "2/3", "1/3", 0.25], ["O", "12i", 0.0083, 0.3773, 0.646]], "relaxed_in": "r²SCAN", "starting_structure": "a calculated one from the Alexandria database"}, "values": {"net_doping_per_cm3": [1e+18, 1e+19, 1e+20, 1e+21], "seebeck_coefficient_microvolt_per_K": {"300 K": [772, 573, 375, 181], "600 K": [837, 638, 440, 242], "900 K": [872, 673, 475, 277]}, "seebeck_coefficient_with_scattering_by_density_of_states_microvolt_per_K": {"300 K": [727, 529, 332, 144], "600 K": [808, 610, 411, 216], "900 K": [854, 656, 458, 261]}, "seebeck_coefficient_by_axis_microvolt_per_K": {"a": {"300 K": [763, 564, 366, 171], "600 K": [831, 632, 434, 237], "900 K": [871, 672, 474, 276]}, "c": {"300 K": [785, 587, 389, 196], "600 K": [844, 646, 448, 249], "900 K": [null, null, null, null]}}, "conductivity_over_relaxation_time_1e18_per_ohm_m_s": {"300 K": [0.0066, 0.066, 0.65, 5.9], "600 K": [0.004, 0.04, 0.4, 3.7], "900 K": [0.0029, 0.029, 0.29, 2.7]}, "conductivity_over_relaxation_time_by_axis_1e18_per_ohm_m_s": {"a": {"300 K": [0.006, 0.06, 0.6, 5.3], "600 K": [0.0034, 0.034, 0.34, 3.2], "900 K": [0.0024, 0.024, 0.24, 2.3]}, "c": {"300 K": [0.0077, 0.077, 0.76, 7.1], "600 K": [0.0051, 0.051, 0.51, 4.9], "900 K": [null, null, null, null]}}, "fermi_level_below_the_valence_band_top_eV": {"300 K": [-0.18, -0.12, -0.06, 0.01], "600 K": [-0.41, -0.29, -0.17, -0.05], "900 K": [-0.67, -0.49, -0.31, -0.12]}, "conductivity_mass_in_electron_masses": {"300 K": [4.3, 4.3, 4.3, 4.8], "600 K": [7.0, 7.0, 7.1, 7.6], "900 K": [9.8, 9.8, 9.9, 10]}, "seebeck_mass_in_electron_masses": {"300 K": [8.6, 8.6, 8.6, 8.1], "600 K": [7.1, 7.1, 7.1, 6.9], "900 K": [6.2, 6.2, 6.2, 6.1]}, "highest_power_factor_over_relaxation_time_1e10_W_per_m_K2_s": {"300 K": 19, "600 K": 22, "900 K": 21}, "doping_at_that_power_factor_per_cm3": {"300 K": 1e+21, "600 K": 1e+21, "900 K": 1e+21}, "seebeck_coefficient_at_that_power_factor_microvolt_per_K": {"300 K": 184, "600 K": 242, "900 K": 277}, "gap_of_these_bands_eV": 4.17}, "ground_state": {"method": "r²SCAN", "program": "dft", "energy_above_hull_meV_per_atom": 0, "magnetic_order": "none"}, "notes_on_the_results": {"notes": ["The bands have a gap of 4.17 eV, against a gap of 4.17 eV without spin–orbit coupling. r²SCAN puts empty f bands too low and filled ones too high, so these results would be unreliable if the narrow f bands of La lay near a band edge, which this calculation doesn't tell.", "Within 0.3 eV of their top, the valence bands have maxima at a point near k = (0.17, 0.17, 0.33) (6 valleys), at Γ (one valley, 0.09 eV lower), at a point near k = (0.38, −0.19, 0.31) (6 valleys, 0.14 eV lower), at a point near k = (0.12, 0.12, 0.03) (6 valleys, 0.14 eV lower) and further off at other points. Here k is in the reciprocal axes of the conventional cell. Valleys with a barrier of under 15 meV between them count as one. Where two bands cross, the interpolation can make the crossing look like a valley.", "The sums count the calculated bands' states within 1.2 eV of the band edges, with BoltzTraP2's limit on the Fermi function's argument (fd._FD_XMAX) set to 60. For the second set, our script finds the mean squared velocity at each energy in bins of 0.005 meV, on up to eight randomly shifted k-meshes.", "BoltzTraP2 interpolated the bands from 191 k-points that symmetry leaves distinct, and misses further points near the edges by about 2 meV. The crystal's lattice planes lie up to 10.5 Å apart, so each k-point near a band edge was put on a line of 16 across the zone, at right angles to those planes. As a check, the sums were repeated with lines of half as many, and with a Fourier series that is smoother from one line to the next, each time with other random shifts. That changes the given tables of Seebeck coefficients and conductivities by 5% or less, with a coefficient's size taken as at least 86 μV/K and at most 500. Any that it changes by over 5%, or doesn't give, is null, as is an axis's coefficient wherever its conductivity is. So is any mass or power factor that rests on one, or itself changes by over 10%, or whose best doping isn't settled.", "The highest power factor is sought among the dopings of 10¹⁷ to 10²¹ per cm³ that give the coefficient the carriers' own sign, and leave the Fermi level within 0.5 eV of the gap. At 600 and 900 K it is still rising at one of those limits."]}, "run_times": {"this_property": ["r²SCAN+SOC single point with band energies, 2 runs (18 atoms, 48 k-points): 16 s (bands at 28 k-points) and 26 s (bands at 68 k-points) on 16 vCPUs (AMD EPYC).", "r²SCAN+SOC single point with band energies (18 atoms, 48 k-points, bands at 141 k-points): 1.8 min on 16 vCPUs (Intel Xeon).", "BoltzTraP2, band interpolation and Boltzmann transport, 3 runs (18 atoms, 18 bands): from 18 s (99 irreducible k-points) to 31 s (191 irreducible k-points) on 4 vCPUs (AMD EPYC), summing to 73 s.", "BoltzTraP2, band interpolation and search for valleys (18 atoms, 18 bands, 56 irreducible k-points): 2 s on 4 vCPUs (Intel Xeon).", "Together these used 45 vCPU-minutes."]}}